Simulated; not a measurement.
{"material": "I4/mcm W₅Si₃(100) on Pm-3m ZrRu(110)", "family": "joints between two conductors", "design": {"substrate": "ZrRu", "film": "W5Si3", "fit": 1}, "method": "One abrupt interface between two stoichiometric slabs in vacuum, at 0 K, with the film strained to the substrate. Indices are on the axes of each space group's standard setting. Each crystal was relaxed beforehand in r²SCAN+rVV10 in VASP. The learned potential PET-MAD ranked its faces and endings, and with D3 chose the arrangement, and but for magnetic metals and some other magnets set the film's thinning and inner displacements and each slab's far face, which DFT holds as they are. r²SCAN+rVV10 in our DFT code (PAW, 480 eV, dipole correction) relaxed up to 6 Å on each side of the interface, and the same atoms of each slab alone, for up to three pairs of endings. The values are those of the pair with the highest work of separation less the cost of its two cuts, which is the potential's less what the bare slabs gain in DFT.", "check_against_measurements": {"summary": "The works were compared with published values for 30 pairs. The 6 pairs of solid elements, whose values rest on estimated surface energies, were 0.27 J/m² off (root mean square), but the 24 of a metal on a carbide, nitride or boride, mostly measured as liquid drops and then raised by 28% (the median by which the solid metals' calculated surface energies exceed their liquids' measured surface tensions), were 1.3 J/m² too high on average, and their differences hardly beat predicting none (1.15 against 1.26 J/m²). The work functions of 41 faces, nearly all of elements, were 0.31 eV off, and 0.11 eV too low on average. Works between other compounds, and the distance, are unchecked. About a fifth of the library was added after this comparison: most of its magnets, ordered alloys and semimetals, every crystal of over 24 atoms, and those with Pr, Nd or a noble gas.", "properties": {"work of separation": {"bar": "missed, with an error in a change of 1.18 J/m², against a bar of 0.45 and 1.44 for predicting no change", "least_change_taken_as_resolved": "1.45 J/m²"}, "contact potential": {"bar": "missed, with an error in a change of 0.41 eV, against a bar of 0.30 and 0.82 for predicting no change", "least_change_taken_as_resolved": "0.45 eV"}}}, "warnings": ["Nothing tests how far the two crystals would react in time, or whether this interface could be grown. Other faces, endings or oxygen contents can give very different values."], "substrate": {"formula": "ZrRu", "space_group": "Pm-3m", "lattice_lengths_A": [3.254, 3.254, 3.254], "face": "(110)", "cells_in_the_ending": 1, "outer_planes_before_relaxing": "ZrRu, ZrRu at 2.3 Å", "on_the_relaxed_bare_face": "each element's outermost atom lies at a depth of 0.0 Å for Zr and 0.2 Å for Ru", "bare_work_function_eV": 4.31}, "film": {"formula": "W5Si3", "space_group": "I4/mcm", "lattice_lengths_A": [9.595, 9.595, 4.925], "face": "(100)", "cells_in_the_ending": 1, "outer_planes_before_relaxing": "W₂, Si₂ at 1.0 Å, W₂ at 1.9 Å, W₂Si₂ at 2.7 Å", "on_the_relaxed_bare_face": "each element's outermost atom lies at a depth of 0.0 Å for W and 0.6 Å for Si", "note": "The lattice lengths are the unstrained crystal's, and the bare levels the strained film's.", "bare_work_function_eV": 4.31}, "fit": "2 cells of W₅Si₃(100) on 6 of ZrRu(110), with [010] along [1-10], in 89.9 Å² and 156 atoms; the film is strained by −0.9% and −4.1% in the plane and +2.1% along its normal", "values": {"work_of_separation_J_per_m2": 3.12, "shortest_distance_across_A": 2.45, "contact_potential_eV": 0.0}, "standard_errors": {}, "definitions": {"work_of_separation_J_per_m2": "The energy to part the interface into two relaxed slabs, with the film still strained.", "shortest_distance_across_A": "The shortest distance between an atom of the substrate and one of the film.", "contact_potential_eV": "The film's work function less the substrate's, on the bare faces that join."}, "search": ["the learned potential PET-MAD, with D3's dispersion, relaxed 32 placings, and has a work of separation of 3.18 J/m² for this one", "ZrRu ends, before relaxing and in one cell of its face, in ZrRu, ZrRu at 2.3 Å", "W₅Si₃ ends, before relaxing and in one cell of its face, in W₂, Si₂ at 1.0 Å, W₂ at 1.9 Å, W₂Si₂ at 2.7 Å"], "other_endings": [], "bonding": "shortest distance across 2.45 Å (W–Ru, the film's atom first); contacts within 1.17 times their covalent radii and 0.7 Å of both atoms' shortest: W–Ru 7.8 per nm² at 2.45–3.10 Å, W–Zr 7.8 per nm² at 2.69–3.69 Å, Si–Zr 5.6 per nm² at 2.80–3.13 Å, Si–Ru 1.1 per nm² at 2.87 Å", "structure": {"cell_A": [[0.0, 9.204, 0.0], [-9.762, 0.0, 0.0], [0.0, 0.0, 40.32]], "symbols": "Zr Ru Zr Ru Zr Ru Zr Ru Zr Ru Zr Ru Zr Ru Zr Ru Zr Ru Zr Ru Zr Ru Zr Ru Zr Ru Zr Ru Zr Ru Zr Ru Zr Ru Zr Ru Zr Ru Zr Ru Zr Ru Zr Ru Zr Ru Zr Ru Zr Ru Zr Ru Zr Ru Zr Ru Zr Ru Zr Ru W W Si Si W W W W Si Si W W Si Si W W W W Si Si W W W W Si Si W W Si Si W W W W Si Si W W W W Si Si W W Si Si W W W W Si Si W W W W Si Si W W Si Si W W W W Si Si W W W W Si Si W W Si Si W W W W Si Si W W W W Si Si W W Si Si W W", "substrate_atoms": 60, "positions_from_the_learned_potential_A": [[-6.5, 0.0, 7.26], [-4.87, 2.3, 7.51], [-6.5, 2.3, 9.57], [-4.88, 9.2, 9.59], [-6.51, 0.0, 11.91], [-4.88, 2.3, 11.91], [-6.5, 2.28, 14.25], [-4.88, 0.04, 14.27], [-6.48, 0.18, 16.78], [-4.88, 2.37, 16.43], [-6.5, 4.6, 7.26], [-4.87, 6.9, 7.51], [-6.5, 6.9, 9.57], [-4.88, 4.6, 9.59], [-6.51, 4.6, 11.91], [-4.88, 6.9, 11.91], [-6.49, 6.97, 14.22], [-4.88, 4.66, 14.25], [-6.57, 4.59, 16.53], [-4.89, 7.05, 16.49], [-3.25, 0.0, 7.26], [-1.62, 2.3, 7.51], [-3.25, 2.3, 9.57], [-1.63, 9.2, 9.59], [-3.25, 0.0, 11.91], [-1.63, 2.3, 11.91], [-3.27, 2.29, 14.25], [-1.63, 9.17, 14.24], [-3.28, 0.18, 16.77], [-1.65, 2.19, 16.36], [-3.25, 4.6, 7.26], [-1.62, 6.9, 7.51], [-3.25, 6.9, 9.57], [-1.63, 4.6, 9.59], [-3.25, 4.6, 11.91], [-1.63, 6.9, 11.91], [-3.27, 6.97, 14.22], [-1.63, 4.58, 14.18], [-3.19, 4.59, 16.53], [-1.5, 6.86, 16.26], [-9.76, 0.0, 7.26], [-8.13, 2.3, 7.51], [-9.76, 2.3, 9.57], [-8.14, 9.2, 9.59], [0.0, 0.0, 11.91], [-8.14, 2.3, 11.91], [-0.0, 2.2, 14.2], [-8.14, 9.17, 14.24], [-9.76, 9.15, 16.75], [-8.11, 2.2, 16.36], [-9.76, 4.6, 7.26], [-8.13, 6.9, 7.51], [-9.76, 6.9, 9.57], [-8.14, 4.6, 9.59], [0.0, 4.6, 11.91], [-8.14, 6.9, 11.91], [-9.76, 6.89, 14.14], [-8.13, 4.58, 14.18], [-0.0, 4.22, 16.44], [-8.26, 6.86, 16.26], [-2.44, 5.83, 33.06], [-9.76, 7.04, 33.06], [-9.76, 4.64, 32.37], [-2.44, 8.23, 32.38], [-0.0, 8.9, 31.35], [-2.44, 3.97, 31.35], [-8.54, 6.44, 30.63], [-1.22, 6.44, 30.62], [-8.55, 1.84, 31.02], [-1.22, 1.84, 31.02], [-0.0, 3.87, 29.92], [-2.44, 9.01, 29.93], [-9.76, 8.01, 29.0], [-2.44, 4.87, 29.01], [-0.0, 1.21, 28.6], [-2.44, 2.46, 28.6], [-2.44, 7.13, 27.97], [-0.0, 5.75, 27.97], [-2.44, 0.28, 27.44], [-0.0, 3.39, 27.44], [-2.44, 4.37, 26.58], [-0.0, 8.5, 26.58], [-1.22, 1.83, 25.81], [-8.54, 1.84, 25.81], [-1.22, 6.44, 25.81], [-8.55, 6.44, 25.81], [-2.44, 8.5, 25.04], [-0.0, 4.37, 25.04], [-2.45, 3.38, 24.2], [-0.0, 0.29, 24.21], [-2.44, 5.75, 23.66], [-0.0, 7.13, 23.66], [-0.0, 2.46, 23.03], [-2.44, 1.21, 23.02], [-0.0, 4.87, 22.59], [-2.44, 8.01, 22.6], [-0.0, 9.02, 21.76], [-2.41, 3.86, 21.72], [-8.54, 6.45, 21.01], [-1.22, 6.45, 21.01], [-8.55, 1.83, 20.64], [-1.21, 1.83, 20.64], [-9.76, 3.96, 20.21], [-7.28, 8.93, 20.23], [-9.76, 8.26, 19.38], [-7.33, 4.65, 19.29], [-7.25, 7.05, 18.45], [-9.76, 5.97, 18.48], [-7.32, 5.83, 33.06], [-4.88, 7.04, 33.06], [-4.88, 4.64, 32.37], [-7.32, 8.23, 32.38], [-4.88, 8.9, 31.35], [-7.32, 3.97, 31.35], [-3.66, 6.44, 30.63], [-6.1, 6.44, 30.62], [-3.66, 1.84, 31.02], [-6.1, 1.84, 31.02], [-4.88, 3.87, 29.92], [-7.32, 9.01, 29.93], [-4.88, 8.01, 29.0], [-7.32, 4.87, 29.01], [-4.88, 1.21, 28.6], [-7.33, 2.46, 28.6], [-7.32, 7.13, 27.97], [-4.88, 5.75, 27.97], [-7.33, 0.28, 27.44], [-4.88, 3.39, 27.44], [-7.32, 4.37, 26.58], [-4.88, 8.5, 26.58], [-6.11, 1.83, 25.81], [-3.66, 1.84, 25.81], [-6.1, 6.44, 25.81], [-3.66, 6.44, 25.81], [-7.32, 8.5, 25.04], [-4.88, 4.37, 25.04], [-7.32, 3.38, 24.2], [-4.88, 0.29, 24.19], [-7.33, 5.75, 23.66], [-4.88, 7.14, 23.67], [-4.88, 2.47, 23.03], [-7.33, 1.21, 23.02], [-4.88, 4.89, 22.64], [-7.32, 8.02, 22.6], [-4.88, 8.98, 21.7], [-7.36, 3.86, 21.72], [-3.66, 6.45, 21.0], [-6.1, 6.45, 21.0], [-3.65, 1.81, 20.65], [-6.12, 1.81, 20.65], [-4.88, 3.88, 20.4], [-2.48, 8.93, 20.23], [-4.88, 8.22, 19.08], [-2.42, 4.65, 19.29], [-2.51, 7.05, 18.45], [-4.88, 5.61, 18.63]], "relaxed_positions_A": [[-6.5, 0.0, 7.26], [-4.87, 2.3, 7.51], [-6.5, 2.3, 9.57], [-4.88, 9.2, 9.59], [-6.51, 0.0, 11.91], [-4.88, 2.3, 11.91], [-6.5, 2.29, 14.23], [-4.88, 0.03, 14.23], [-6.5, 0.14, 16.69], [-4.88, 2.34, 16.4], [-6.5, 4.6, 7.26], [-4.87, 6.9, 7.51], [-6.5, 6.9, 9.57], [-4.88, 4.6, 9.59], [-6.51, 4.6, 11.91], [-4.88, 6.9, 11.91], [-6.49, 6.95, 14.22], [-4.88, 4.66, 14.22], [-6.57, 4.59, 16.54], [-4.88, 7.06, 16.5], [-3.25, 0.0, 7.26], [-1.62, 2.3, 7.51], [-3.25, 2.3, 9.57], [-1.63, 9.2, 9.59], [-3.25, 0.0, 11.91], [-1.63, 2.3, 11.91], [-3.26, 2.29, 14.23], [-1.63, 9.17, 14.21], [-3.26, 0.14, 16.69], [-1.64, 2.21, 16.36], [-3.25, 4.6, 7.26], [-1.62, 6.9, 7.51], [-3.25, 6.9, 9.57], [-1.63, 4.6, 9.59], [-3.25, 4.6, 11.91], [-1.63, 6.9, 11.91], [-3.27, 6.95, 14.22], [-1.64, 4.59, 14.14], [-3.19, 4.59, 16.54], [-1.5, 6.85, 16.26], [-9.76, 0.0, 7.26], [-8.13, 2.3, 7.51], [-9.76, 2.3, 9.57], [-8.14, 9.2, 9.59], [0.0, 0.0, 11.91], [-8.14, 2.3, 11.91], [-0.0, 2.21, 14.2], [-8.13, 9.17, 14.21], [-9.76, 9.15, 16.76], [-8.12, 2.21, 16.36], [-9.76, 4.6, 7.26], [-8.13, 6.9, 7.51], [-9.76, 6.9, 9.57], [-8.14, 4.6, 9.59], [0.0, 4.6, 11.91], [-8.14, 6.9, 11.91], [-9.76, 6.9, 14.12], [-8.13, 4.59, 14.14], [0.0, 4.31, 16.4], [-8.26, 6.85, 16.26], [-2.44, 5.83, 33.14], [-9.76, 7.04, 33.14], [-9.76, 4.64, 32.45], [-2.43, 8.22, 32.46], [0.0, 8.9, 31.42], [-2.44, 3.97, 31.42], [-8.54, 6.43, 30.7], [-1.22, 6.43, 30.7], [-8.54, 1.83, 31.1], [-1.22, 1.83, 31.1], [0.0, 3.86, 30.0], [-2.44, 9.01, 30.01], [-9.76, 8.01, 29.08], [-2.44, 4.86, 29.08], [0.0, 1.21, 28.68], [-2.44, 2.45, 28.67], [-2.44, 7.12, 28.05], [0.0, 5.74, 28.04], [-2.44, 0.28, 27.52], [-0.0, 3.38, 27.52], [-2.44, 4.37, 26.66], [-0.0, 8.5, 26.66], [-1.22, 1.83, 25.89], [-8.54, 1.83, 25.89], [-1.22, 6.43, 25.89], [-8.54, 6.43, 25.89], [-2.44, 8.5, 25.12], [-0.0, 4.37, 25.12], [-2.44, 3.37, 24.26], [0.0, 0.3, 24.28], [-2.44, 5.73, 23.7], [-0.0, 7.14, 23.71], [-0.0, 2.47, 23.12], [-2.44, 1.2, 23.11], [-0.0, 4.88, 22.64], [-2.45, 8.0, 22.65], [-0.0, 9.0, 21.8], [-2.41, 3.87, 21.75], [-8.54, 6.45, 21.03], [-1.22, 6.45, 21.03], [-8.55, 1.82, 20.7], [-1.21, 1.82, 20.7], [-9.76, 3.96, 20.24], [-7.31, 8.93, 20.27], [-9.76, 8.26, 19.41], [-7.34, 4.66, 19.31], [-7.26, 7.07, 18.49], [-9.76, 5.98, 18.51], [-7.32, 5.83, 33.14], [-4.88, 7.04, 33.14], [-4.88, 4.64, 32.45], [-7.31, 8.22, 32.46], [-4.88, 8.9, 31.42], [-7.32, 3.97, 31.42], [-3.66, 6.43, 30.7], [-6.1, 6.43, 30.7], [-3.66, 1.83, 31.1], [-6.1, 1.83, 31.1], [-4.88, 3.86, 30.0], [-7.32, 9.01, 30.01], [-4.88, 8.01, 29.08], [-7.32, 4.86, 29.08], [-4.88, 1.21, 28.68], [-7.32, 2.45, 28.67], [-7.32, 7.12, 28.05], [-4.88, 5.74, 28.04], [-7.32, 0.28, 27.52], [-4.88, 3.38, 27.52], [-7.32, 4.37, 26.66], [-4.88, 8.5, 26.66], [-6.1, 1.83, 25.89], [-3.66, 1.83, 25.89], [-6.1, 6.43, 25.89], [-3.66, 6.43, 25.89], [-7.32, 8.5, 25.12], [-4.88, 4.37, 25.12], [-7.32, 3.37, 24.26], [-4.88, 0.3, 24.25], [-7.33, 5.73, 23.7], [-4.88, 7.14, 23.71], [-4.88, 2.47, 23.1], [-7.33, 1.2, 23.11], [-4.88, 4.89, 22.68], [-7.31, 8.0, 22.65], [-4.88, 8.96, 21.73], [-7.36, 3.87, 21.75], [-3.66, 6.42, 21.03], [-6.1, 6.43, 21.03], [-3.65, 1.8, 20.73], [-6.12, 1.8, 20.73], [-4.88, 3.86, 20.41], [-2.46, 8.93, 20.27], [-4.88, 8.21, 19.13], [-2.42, 4.66, 19.31], [-2.5, 7.07, 18.49], [-4.88, 5.62, 18.69]], "largest_force_eV_per_A": 0.063}, "run_times": ["structure search with the learned potential PET-MAD and D3 (156 atoms): 250 s on 16 vCPUs (AMD EPYC).", "r²SCAN+rVV10 relaxation of a slab in our DFT code, 3 runs (60 to 156 atoms): 120 to 838 s each on 16 vCPUs (Intel Xeon).", "r²SCAN+rVV10 single point of a slab in our DFT code (156 atoms): 254 s on 60 vCPUs (Intel Xeon).", "r²SCAN+rVV10 single point of a slab in our DFT code, 2 runs (60 to 96 atoms): 74 to 80 s each on 16 vCPUs (AMD EPYC, Intel Xeon)."]}